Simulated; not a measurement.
{"formula": "PdAs2O6", "space_group": "P-31m", "property": "band gap", "method": {"name": "HSE06, without phonons or spin–orbit coupling", "program": "dft", "known_error": "In our one test on a magnet of a 4d or 5d metal HSE06's gap was about 2 eV wider than the measured one, and in 44 magnetic insulators of 3d metals it missed by 0.7 eV on average."}, "notes": ["Whether the gap is direct is judged in the zone of the magnetic cell, which is twice as large as the crystal's primitive cell and folds its bands.", "Excitations within a partly filled d shell can absorb light far below this gap.", "The remaining notes are on the crystal's structure and ground state.", "r²SCAN can choose the wrong magnetic order, or give one to a crystal that really has none."], "values": {"band_gap_eV": 3.46, "gap_type": "indirect", "least_direct_gap_eV": 3.53}, "structure": {"cell": {"a": 4.842, "c": 4.688}, "sites": [["Pd", "1a", 0, 0, 0], ["As", "2d", "1/3", "2/3", 0.5], ["O", "6k", 0.3719, 0, 0.2838]], "relaxed_in": "r²SCAN", "starting_structure": "a calculated one from the Materials Project"}, "ground_state": {"method": "r²SCAN", "program": "dft", "energy_above_hull_meV_per_atom": 0, "band_gap_eV": 1.91, "magnetic_order": "antiferromagnetic"}, "run_times": {"this_property": ["HSE06 single point with band energies (18 atoms, 48 k-points, bands at 5 k-points, spin-polarised): 4.2 min on 16 vCPUs (Intel Xeon)."]}}